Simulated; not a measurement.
{"formula": "AgBr", "space_group": "Fm-3m", "property": "sound speeds, the Debye temperature, and rough estimates of the thermal conductivity", "method": {"name": "Christoffel's equation for sound, starting from the crystal as relaxed in MS2", "program": "VASP 6.6.1", "run_in": "MS2", "by_quantity": ["Debye temperature, longitudinal speed of sound, transverse speed of sound: MS2, from the elastic constants"], "in_general": "The elastic constants, from strained cells in the ground state's own method, give the speeds and the Debye temperature. Cahill's model gives the conductivity of a glass, and Slack's formula a rough one for the crystal, with no scattering calculated and the anharmonicity guessed from Poisson's ratio. In our test on 51 measured crystals, with r²SCAN's elastic constants, Slack's was typically off by a factor of 2.6, either way. The ground state's own program gives the stresses. Our own scripts fit the elastic constants to them, and apply the published formulas."}, "values": {"longitudinal_sound_speed_of_a_polycrystal_in_km/s": 2.94, "shear_sound_speed_of_a_polycrystal_in_km/s": 1.17, "Debye_mean_of_the_sound_speeds_in_km/s": 1.3, "highest_sound_speed_in_any_direction_in_km/s": 3.13, "lowest_sound_speed_in_any_direction_in_km/s": 0.98, "acoustic_impedance_of_a_polycrystal_in_MRayl": 19.2, "Debye_temperature_from_the_elastic_constants_in_K": 135, "least_lattice_thermal_conductivity_at_300_K_by_Cahill's_model_in_W/(m_K)": 0.34, "lattice_thermal_conductivity_at_300_K_by_Slack's_formula_in_W/(m_K)": 0.6}, "structure": {"cell": {"a": 5.756}, "sites": [["Ag", "4a", 0, 0, 0], ["Br", "4b", 0.5, 0.5, 0.5]], "relaxed_in": "MS2", "starting_structure": "a measured one from the Crystallography Open Database"}, "notes_on_the_results": {"notes": ["Sound, from the elastic constants by VASP's MS2: in a polycrystal 2.94 km/s lengthwise and 1.17 in shear, from a bulk modulus of 44.6 GPa, a shear modulus of 8.9 GPa and a density of 6.54 g/cm³. Its acoustic impedance is 19.2 MRayl.", "The three waves' speeds in km/s are 3.13, 0.98 and 0.98 along a. Over all directions they range from 0.98 to 3.13.", "Debye temperature: 135 K, from a mean speed of 1.30 km/s, which is over the single crystal's directions and weights the slowest waves most.", "Cahill's model gives 0.34 W/(m K) at 300 K for the conductivity that its lattice would have as a glass, which is roughly the least that it could have.", "Slack's formula gives 0.55 W/(m K) at 300 K, for 2 atoms in the primitive cell and a Grüneisen parameter of 2.70, which is only guessed from Poisson's ratio, 0.41. No scattering of phonons was calculated."]}, "run_times": {"this_calculation": ["The learned potential PET-OMat, finite-difference Hessian to precondition DFT's relaxation, 2 runs (2 atoms): 1 s each on 4 vCPUs (AMD EPYC).", "VASP, MS2 relaxation in a fixed cell for the elastic constants, 2 runs (2 atoms, 7×7×7 k-mesh, 1 step): 39 to 43 s each on 4 vCPUs.", "Together these used 5.6 vCPU-minutes."]}}